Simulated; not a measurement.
{"material": "amorphous In₆₁Ga₃₉ oxide", "nominal_atomic_percent": {"Ga": 15.6, "In": 24.4, "O": 60.0}, "how_its_cells_were_made": "The learned potential PET-MAD-S 1.6 cooled 6 melts of about 100 atoms (starting temperature 3300 to 3600 K) at 72 to 240 K/ps, with its pressure corrected to DFT's, to 45% of their starting temperature, and then to 300 K in a few ps. VASP, in r²SCAN+rVV10 without spin, then relaxed each glass's atoms and volume at 0 K. Springs kept the hot anions from pairing. So fast a quench leaves more disorder than a real glass has, and the composition may really crystallise or unmix.", "cell": "Number 1 of 6. One cell's values scatter about the glass's.", "atoms_in_the_cell": {"Ga": 16, "In": 24, "O": 60}, "structure": {"method": "A learned potential's quench, last relaxed in r²SCAN+rVV10 by our DFT code.", "cubic_cell_side_angstrom": 10.748, "positions_angstrom": {"Ga": [[5.63, 9.64, 4.51], [5.79, 2.85, 9.12], [6.2, 5.2, 7.46], [6.19, 10.67, 8.58], [9.98, 4.82, 7.5], [8.77, 6.45, 10.34], [7.88, 3.68, 0.76], [2.82, 9.11, 4.81], [9.56, 7.72, 7.93], [2.07, 9.4, 0.27], [1.11, 2.82, 7.0], [6.31, 7.94, 7.24], [4.82, 8.98, 1.93], [10.2, 5.37, 2.58], [9.25, 3.03, 4.72], [8.55, 10.22, 6.16]], "In": [[9.05, 2.05, 8.62], [0.43, 10.37, 8.38], [6.87, 6.67, 2.28], [3.46, 3.6, 0.81], [1.79, 3.41, 3.65], [8.39, 7.23, 4.95], [2.8, 0.72, 2.49], [4.55, 6.5, 5.0], [5.63, 3.52, 3.66], [2.65, 6.38, 2.31], [8.61, 9.8, 0.11], [5.02, 6.47, 10.17], [3.13, 4.9, 8.13], [10.53, 1.35, 1.16], [1.08, 6.18, 5.35], [0.44, 4.33, 10.72], [0.33, 0.38, 4.76], [6.73, 2.01, 6.22], [3.58, 1.24, 6.16], [0.13, 8.5, 2.33], [2.7, 1.66, 9.43], [6.3, 1.15, 0.97], [3.09, 8.6, 7.8], [8.11, 10.19, 3.21]], "O": [[9.24, 1.23, 4.3], [0.49, 10.09, 0.99], [5.0, 4.5, 9.2], [2.53, 10.2, 6.51], [6.79, 6.41, 6.08], [1.49, 4.55, 1.83], [2.57, 7.56, 5.84], [6.67, 10.44, 10.31], [10.54, 4.18, 4.04], [3.0, 2.72, 7.59], [6.55, 3.01, 1.87], [0.56, 6.75, 3.35], [3.34, 6.91, 8.92], [4.98, 2.37, 5.23], [7.0, 3.53, 7.69], [2.39, 10.12, 9.34], [6.39, 6.68, 8.62], [4.52, 5.2, 6.62], [5.54, 5.55, 3.46], [10.0, 3.79, 9.13], [1.66, 2.07, 5.39], [9.1, 6.03, 8.55], [5.75, 7.81, 0.91], [9.65, 3.36, 1.23], [5.03, 8.44, 5.81], [5.23, 1.37, 7.96], [1.41, 9.67, 3.72], [0.51, 8.37, 8.01], [3.95, 10.58, 4.31], [9.82, 3.14, 6.59], [9.93, 6.4, 6.21], [10.19, 0.13, 6.63], [1.16, 4.76, 7.07], [4.62, 2.07, 10.52], [10.17, 6.01, 0.76], [1.9, 1.79, 0.6], [0.8, 1.68, 8.4], [9.34, 9.2, 4.64], [4.1, 5.53, 1.05], [7.42, 5.49, 0.46], [6.97, 10.74, 5.19], [8.57, 5.97, 3.26], [3.83, 8.02, 3.3], [8.11, 8.59, 7.02], [7.75, 0.65, 7.61], [8.84, 8.61, 1.85], [2.27, 4.01, 9.84], [0.93, 1.53, 2.98], [2.7, 5.27, 4.25], [6.82, 8.3, 3.77], [8.47, 0.67, 1.55], [8.9, 8.17, 9.71], [7.47, 3.36, 4.79], [3.57, 10.09, 1.16], [5.95, 10.4, 2.51], [5.25, 9.18, 8.21], [3.68, 2.68, 2.75], [1.78, 7.78, 1.03], [7.4, 2.51, 10.11], [9.78, 0.47, 9.82]]}}, "density": {"method": "The volume that VASP's r²SCAN+rVV10 gave after the learned potential's quench.", "known_error": "It was 4% from the measured density (root mean square) in 45 oxide glasses and dense films.", "g_per_cm3": 6.46}, "thermal_conductivity": {"method": "Calculated by the harmonic theory of Allen and Feldman, in r²SCAN+rVV10 without spin, by our plane-wave PAW DFT code. That relaxed the cell's atoms again at its volume, to 0.003 eV/Å, and found its force constants by perturbation theory, at 500 eV and Γ. They were interpolated to 4×4×4 wavevectors, with the long-ranged forces of the Born charges. A mode's diffusivity sums its couplings to the others by the heat flux, and we gave that sum's delta function a Gaussian's standard deviation of 1 meV, which is four spacings of the lower half of the modes. The modes have Bose–Einstein statistics, and the structure is frozen at every temperature. Anharmonicity, the long free paths of sound waves, any electrons' heat and a film's interfaces are left out.", "known_error": "It usually reads low, and it failed its check on films. For about 55 bulk oxide glasses at room temperature, it gave a median 0.8 of the measured value, and 0.65 to 1.1 for eight in ten. About a quarter of those were measured as diffusivities, which we multiplied by our own heat capacities. For 19 oxide and nitride films the median was 0.8 too, but that range was 0.5 to 1.6, and it predicted the changes between one laboratory's films no better than assuming none. In–Zn and In–Ga–Zn oxides read 0.45 to 0.75, and no oxide of Hf or Zr could be checked. Other temperatures are nearly unchecked, and the cold values can be much lower still, as Si₃N₄'s was at 100 K.", "at_300_k_w_per_m_k": 0.801, "along_x_y_and_z_at_300_k_w_per_m_k": [0.742, 0.821, 0.84], "by_temperature_w_per_m_k": {"100 K": 0.448, "150 K": 0.591, "200 K": 0.688, "250 K": 0.755, "300 K": 0.801, "400 K": 0.857, "500 K": 0.887, "600 K": 0.904}}, "dielectric_response": {"method": "Perturbation theory in r²SCAN+rVV10 by our DFT code, on a shifted 2×2×2 mesh, with the ions' part from the harmonic modes at Γ. One soft mode can dominate that part in a cell.", "known_error": "These weren't themselves checked against measurements. In 356 oxide cells both constants were a median 2% above those of a method in VASP, whose static constant erred by about 25% against measured oxides. That one was 1.6 to 1.8 times too high for five of nine films with much La or Zr, and only 0.4 to 0.6 of the four highest measured constants, those of Nb₂O₅, SrTa₂O₆, LaLuO₃ and a bismuth borate.", "electronic_dielectric_constant": 4.23, "static_dielectric_constant": 18.2, "mean_born_charges_e": {"Ga": 2.99, "In": 3.29, "O": -2.11}}, "notes_on_the_results": {"remarks": ["1 of the 6 melts showed Bragg peaks at first, and ended amorphous only when cooled again, faster."]}, "run_times": ["r²SCAN+rVV10 relaxation, perturbation theory with a field and Allen–Feldman sums in our DFT code (100 atoms): 412 s on 16 vCPUs (AMD EPYC)."]}